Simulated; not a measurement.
{"formula": "SrSn3Br8", "space_group": "R-3m", "property": "spin–orbit splittings at the band edges", "method": {"name": "r²SCAN with spin–orbit coupling", "program": "dft", "known_error": "In our tests on 11 semiconductors with no atom heavier than tellurium, r²SCAN's split-off energies were typically 5% under the measured ones (in Carrier and Wei, arXiv:cond-mat/0403409), while its gaps are usually too narrow, and its spin splittings have had only one test against measurement (Sakano et al., arXiv:1205.3005)."}, "notes": ["The bands, and so the gap, were made self-consistent with spin–orbit coupling, with no atom moved.", "The crystal has an inversion, which with time reversal keeps every level twofold, so no band's spins are split.", "Coordinates of k are in the reciprocal axes of the conventional cell.", "The remaining notes are on the crystal's structure and ground state.", "The gap of a halide in r²SCAN+rVV10 is typically 25 to 35% too narrow, by our tests."], "values": {"r²SCAN_gap_without_the_coupling_eV": 2.47, "r²SCAN_gap_with_the_coupling_eV": 2.41, "valence_top_at": "zone-boundary point k = (0, 0.5, 1)", "conduction_bottom_at": "zone-boundary point k = (0, 0, 1.5)", "valence_spin_splitting_meV": 0, "valence_spin_splitting_coefficient_α_eV_Å": 0, "conduction_spin_splitting_meV": 0, "conduction_spin_splitting_coefficient_α_eV_Å": 0}, "structure": {"cell": {"a": 8.805, "c": 18.485}, "sites": [["Sr", "3a", 0, 0, 0], ["Sn", "9e", 0.5, 0, 0], ["Br", "6c", 0, 0, 0.2455], ["Br", "18h", 0.1642, 0.8358, 0.58]], "relaxed_in": "r²SCAN+rVV10", "starting_structure": "a calculated one from the Alexandria database"}, "ground_state": {"method": "r²SCAN+rVV10", "program": "dft", "energy_above_hull_meV_per_atom": 52, "magnetic_order": "none"}, "notes_on_the_results": {"notes": ["Without the coupling, neither edge is a threefold level that lies clear of the other bands, so no split-off energy is given."]}, "run_times": {"this_property": ["r²SCAN single point, 2 runs (12 atoms): 4 s (3×3×3 k-mesh) and 7 s (98 k-points) on 4 vCPUs (AMD EPYC).", "r²SCAN single point with band energies, 2 runs (12 atoms, 3×3×3 k-mesh): 18 s (bands at 31 k-points) and 27 s (bands at 43 k-points) on 4 vCPUs (Intel Xeon).", "r²SCAN+SOC single point with band energies (12 atoms, 3×3×3 k-mesh, with a search for the band edges over many further k-points): 17 s on 16 vCPUs (Intel Xeon).", "Together these used 8.3 vCPU-minutes."]}}